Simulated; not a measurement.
{"formula": "Sr3Sb2Te2S4", "space_group": "R-3m", "property": "dielectric response", "method": {"name": "r²SCAN perturbation theory for the field, and r²SCAN+rVV10 finite displacements for the vibrations, at 0 K", "program": "dft", "known_error": "In our tests against measurements, in r²SCAN, electronic permittivities of main-group and closed-shell compounds were typically 4% too high (65 crystals), and static ones over 40 were from 6 to 130% too high, the largest worst (8, mostly measured at room temperature)."}, "notes": ["In our tests on crystals that have gaps under 1.5 eV and no Pb or Bi, the electronic permittivity was up to 40% off.", "The indices and the reflectance, at normal incidence, hold well below the gap and above the vibrations, and the polarisability is by Clausius and Mossotti's relation. A single permittivity is a mean over directions, and the single index and the reflectance follow from the mean electronic permittivity. The principal indices are listed lowest first, and the birefringence is their spread.", "Tensors have x along a and y in the plane of a and b, and a Born tensor is that of the atom at its site's listed position, with a row for each direction of the field. An element's sites are numbered in the structure's order.", "The listed frequencies are harmonic, at Γ and transverse, with each degenerate set given once. Stability away from Γ wasn't calculated.", "The values leave out spin–orbit coupling.", "The remaining notes are on the crystal's structure and ground state.", "Without spin–orbit coupling, a narrow gap in r²SCAN+rVV10 of a compound of Sb, Te, Hg or Tl can be too wide as well as too narrow.", "With spin–orbit coupling a gap in r²SCAN+rVV10 is usually too narrow, so it needn't be nearer the real one than the gap without."], "caution": "Some of these results are doubtful; see the notes after them.", "values": {"static_permittivity": 46.0, "electronic_permittivity": 9.29, "ionic_permittivity": 36.7, "refractive_index": 3.05, "principal_refractive_indices": [2.533, 3.276, 3.276], "birefringence": 0.743, "reflectance_below_the_gap": 0.256, "electronic_polarisability_Å3_per_formula_unit": 55.2, "static_permittivity_tensor": [[62.6, 0, 0], [0, 62.6, 0], [0, 0, 12.7]], "electronic_permittivity_tensor": [[10.7, 0, 0], [0, 10.7, 0], [0, 0, 6.42]], "born_charges_e": [{"site": "Sr1", "mean": 2.73, "tensor": [[2.34, 0, 0], [0, 2.34, 0], [0, 0, 3.5]]}, {"site": "Sr2", "mean": 2.62, "tensor": [[2.28, 0, 0], [0, 2.28, 0], [0, 0, 3.31]]}, {"site": "Sb", "mean": 4.44, "tensor": [[5.9, 0, 0], [0, 5.9, 0], [0, 0, 1.5]]}, {"site": "Te", "mean": -1.75, "tensor": [[-2.46, 0, 0], [0, -2.46, 0], [0, 0, -0.34]]}, {"site": "S1", "mean": -3.89, "tensor": [[-4.47, 0, 0], [0, -4.47, 0], [0, 0, -2.75]]}, {"site": "S2", "mean": -2.78, "tensor": [[-2.43, 0, 0], [0, -2.43, 0], [0, 0, -3.47]]}], "infrared_active_frequencies_cm-1": [36, 70, 91, 110, 156, 179, 184, 195, 201, 266], "permittivity_that_each_adds": [20.9, 0.0, 6.11, 3.66, 0.01, 2.49, 0.14, 1.43, 1.88, 0.07], "other_optical_frequencies_cm-1": [23, 43, 66, 112, 115, 180, 181, 195, 250, 277], "highest_polar_longitudinal_frequency_cm-1": 292}, "structure": {"cell": {"a": 4.218, "c": 61.342}, "sites": [["Sr", "3a", 0, 0, 0], ["Sr", "6c", 0, 0, 0.2763], ["Sb", "6c", 0, 0, 0.4463], ["Te", "6c", 0, 0, 0.1925], ["S", "6c", 0, 0, 0.0849], ["S", "6c", 0, 0, 0.3618]], "relaxed_in": "r²SCAN+rVV10", "starting_structure": "a calculated one, made by putting other elements into a structure from the Materials Project or the Crystallography Open Database and relaxing it with the learned potential PET-OMat"}, "ground_state": {"method": "r²SCAN+rVV10", "program": "dft", "energy_above_hull_meV_per_atom": 35, "magnetic_order": "none"}, "notes_on_the_results": {"notes": ["The least direct gap is only 1.02 eV in r²SCAN+rVV10, whose gaps are usually too narrow, so the electronic permittivity and the figures that grow with it may be too large. In our tests r²SCAN's ε∞ was 7% above measurement in GaAs, but 29% in Cu₂O, whose band edge has d states.", "Of the 36.7 that the ions add to the mean permittivity, 20.9 comes from the vibration at 36 cm⁻¹ (kinetic energy 40% Sr, 38% Sb and 14% S), 6.11 from that at 91 cm⁻¹ (58% Sr, 14% S, 14% Te and 14% Sb) and 3.66 from that at 110 cm⁻¹ (43% Te, 37% Sr and 20% Sb). The polar vibrations' mean frequency, weighted by what each adds and taken over inverse squares, is 46 cm⁻¹.", "The lowest optical vibration's kinetic energy is 58% Sb and 36% Te, and the highest one's 78% S and 21% Sr.", "The structure's symmetry forbids piezoelectricity."]}, "run_times": {"this_property": ["r²SCAN+rVV10 finite-difference Γ-point phonons with their ground state, 2 runs (11 atoms): 65 s (100 k-points) and 96 s (361 k-points) on 16 vCPUs (AMD EPYC).", "r²SCAN DFPT permittivity and Born charges with their ground state (11 atoms, 100 k-points, further k-points of its own for the field's response): 47 s on 16 vCPUs (AMD EPYC).", "Together these used 55 vCPU-minutes."]}}